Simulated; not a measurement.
{"formula": "La3BiO6", "space_group": "R-3", "property": "Seebeck coefficient against doping and temperature", "of": {"carriers": "electrons"}, "method": {"name": "Boltzmann equation at a constant relaxation time, on HSE06's bands with spin–orbit coupling, as our own script fitted them to its levels and r²SCAN's", "program": "The DFT code and BoltzTraP2 26.3.1", "known_error": "In our only tests with gaps over 1 eV in r²SCAN, on three oxides and TiCoSb, whose gaps reach 2.2 eV, it fell short of all 14 measured coefficients, typically by a third."}, "notes": ["BoltzTraP2 interpolated the bands from 77 k-points that symmetry leaves distinct, and misses further points near the edges by about 1 meV.", "Each mass is that of one parabolic band with as many electrons and the same conductivity or Seebeck coefficient.", "The values without an axis are for grains of all orientations side by side.", "While one sign of carrier conducts, the coefficient depends on how the relaxation time changes with energy, and not on its length. The second set of values has scattering in proportion to the density of states, which in doped crystals missed measurements by more, nearly always falling short, and sometimes had the wrong sign.", "The highest power factor is sought among the dopings of 10¹⁷ to 10²¹ per cm³ that give the coefficient the carriers' own sign, and leave the Fermi level within 0.5 eV of the gap.", "Doping only moves the Fermi level in the static crystal's bands, which is crude at 10²¹ per cm³. Phonon drag and polarons are left out, and whether the crystal can be so doped or so heated isn't calculated.", "The remaining notes are on the crystal's structure and ground state.", "With spin–orbit coupling a gap in r²SCAN is usually too narrow, so it needn't be nearer the real one than the gap without."], "caution": "Some of these results are doubtful; see the notes after them.", "values": {"net_doping_per_cm3": [1e+18, 1e+19, 1e+20, 1e+21], "seebeck_coefficient_microvolt_per_K": {"300 K": [-746, -547, -348, -140], "600 K": [-753, -554, -355, -144], "900 K": [-759, -560, -361, -151]}, "seebeck_coefficient_with_scattering_by_density_of_states_microvolt_per_K": {"300 K": [-761, -562, -365, -174], "600 K": [-779, -580, -381, -174], "900 K": [-782, -583, -384, -176]}, "seebeck_coefficient_by_axis_microvolt_per_K": {"a": {"300 K": [-756, -557, -358, -150], "600 K": [-759, -560, -361, -150], "900 K": [-764, -565, -366, -156]}, "c": {"300 K": [-738, -539, -340, -132], "600 K": [-747, -549, -349, -138], "900 K": [-754, -555, -356, -146]}}, "conductivity_over_relaxation_time_1e18_per_ohm_m_s": {"300 K": [0.0014, 0.014, 0.14, 1.2], "600 K": [0.0008, 0.008, 0.079, 0.68], "900 K": [0.00057, 0.0057, 0.056, 0.48]}, "conductivity_over_relaxation_time_by_axis_1e18_per_ohm_m_s": {"a": {"300 K": [0.00091, 0.0091, 0.09, 0.79], "600 K": [0.00056, 0.0056, 0.055, 0.49], "900 K": [0.00041, 0.0041, 0.04, 0.35]}, "c": {"300 K": [0.0023, 0.023, 0.23, 1.9], "600 K": [0.0013, 0.013, 0.12, 1.1], "900 K": [0.00088, 0.0088, 0.087, 0.74]}}, "fermi_level_above_the_conduction_band_bottom_eV": {"300 K": [-0.19, -0.13, -0.07, 0.0], "600 K": [-0.41, -0.29, -0.17, -0.04], "900 K": [-0.63, -0.45, -0.27, -0.08]}, "conductivity_mass_in_electron_masses": {"300 K": [20, 20, 21, 24], "600 K": [35, 35, 36, 42], "900 K": [50, 50, 50, 58]}, "seebeck_mass_in_electron_masses": {"300 K": [7.1, 7.0, 6.9, 5.6], "600 K": [3.7, 3.7, 3.6, 2.9], "900 K": [2.6, 2.6, 2.5, 2.1]}, "highest_power_factor_over_relaxation_time_1e10_W_per_m_K2_s": {"300 K": 2.7, "600 K": 1.6, "900 K": 1.2}, "doping_at_that_power_factor_per_cm3": {"300 K": 5e+20, "600 K": 5e+20, "900 K": 6e+20}, "seebeck_coefficient_at_that_power_factor_microvolt_per_K": {"300 K": -198, "600 K": -207, "900 K": -206}, "gap_of_these_bands_eV": 3.49}, "structure": {"cell": {"a": 10.253, "c": 11.95}, "sites": [["La", "18f", 0.0389, 0.2656, 0.2087], ["Bi", "3a", 0, 0, 0], ["Bi", "3b", 0, 0, 0.5], ["O", "18f", 0.028, 0.1879, 0.8713], ["O", "18f", 0.0287, 0.2192, 0.4045]], "relaxed_in": "r²SCAN", "starting_structure": "a calculated one from the Alexandria database"}, "ground_state": {"method": "r²SCAN", "program": "dft", "energy_above_hull_meV_per_atom": 56, "magnetic_order": "none"}, "notes_on_the_results": {"notes": ["The electrons are so heavy that they may hop rather than move in bands, which the calculation assumes.", "The bands are r²SCAN's, corrected by a fit to HSE06's own levels at 36 k-points. Near the edges the fit misses a point that is left out of it by about 1 meV, on average.", "The bands have a gap of 3.49 eV, against a gap of 2.81 eV in r²SCAN with spin–orbit coupling. HSE06 places f bands only roughly, so these results would be unreliable if the narrow f bands of La lay near a band edge, which this calculation doesn't tell.", "Within 0.3 eV of their bottom, the conduction bands have minima at a point near k = (0, 0, 0.55) (2 valleys). Here k is in the reciprocal axes of the conventional cell. Valleys with a barrier of under 15 meV between them count as one.", "The remaining notes are on the crystal's structure and ground state.", "Without spin–orbit coupling, a wide gap in r²SCAN of an oxide of Bi is typically within about 10% of the measured edge of absorption."]}, "run_times": {"this_property": ["r²SCAN+SOC single point with band energies, 4 runs (20 atoms, 32 k-points): from 15 s (bands at 6 k-points) to 71 s (bands at 76 k-points) on 16 vCPUs (AMD EPYC), summing to 2.4 min.", "Gaussian-process model of a hybrid's correction to the bands, 3 runs: 1 to 2 s each on 4 vCPUs (Intel Xeon), summing to 4 s.", "HSE06+SOC single point with band energies, 5 runs (20 atoms, 3×3×3 k-mesh, bands at 6 k-points, light settings): 2.3 to 2.4 min each on 32 vCPUs (AMD EPYC), summing to 12 min.", "BoltzTraP2, band interpolation and Boltzmann transport (20 atoms, 8 bands, 77 irreducible k-points): 3 s on 4 vCPUs (Intel Xeon).", "BoltzTraP2, band interpolation and search for valleys (20 atoms, 8 bands, 77 irreducible k-points): 2 s on 4 vCPUs (Intel Xeon).", "Together these used 6.9 vCPU-hours."]}}